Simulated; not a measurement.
{"formula": "Sr3Pd8Bi", "space_group": "R3m", "property": "optical response and colour of a metal", "method": {"name": "r²SCAN", "program": "dft", "known_error": "In our tests on 21 metals, its reflectance near 633 nm missed the measured one by 4 percentage points in the median, but by 19 to 28 in copper, TiN and AuAl₂, and in an earlier test by 38 in VN."}, "notes": ["The spectrum is that of independent particles, without local fields or spin–orbit coupling. The free electrons' damping isn't calculated, but taken as 0.1 eV. The transitions between bands are smeared by 0.1 eV, and their lifetimes, which would smooth peaks and dips, are left out.", "A reflectance is a flat surface's at normal incidence, and the colour is that of its mirror reflection in daylight. They and ε are means over polarisations. The film is free-standing and has that mean ε, and the sunlight is AM1.5G. The sphere is far smaller than the wavelength, and a value for a range is a mean over photon energy.", "The lowest plasmon is taken as the first energy at which ε₁ rises through zero with an ε₂ under 2, or under 5 if that zero is sharp. The strongest peak of energy loss can lie far higher. Over 8 eV ε₁ often grazes zero, so the plasmon can be many eV wide, and another zero could have counted. Its energy hasn't been tested against measurement."], "structure": {"cell": {"a": 5.565, "c": 26.872}, "sites": [["Sr", "3a", 0, 0, 0], ["Sr", "3a", 0, 0, 0.1288], ["Sr", "3a", 0, 0, 0.5126], ["Pd", "3a", 0, 0, 0.3145], ["Pd", "3a", 0, 0, 0.8154], ["Pd", "9b", 0.1655, 0.8345, 0.3992], ["Pd", "9b", 0.166, 0.834, 0.8991], ["Bi", "3a", 0, 0, 0.6421]], "relaxed_in": "r²SCAN", "starting_structure": "a calculated one from the Alexandria database"}, "values": {"unscreened_plasma_energy_of_free_electrons_eV": 2.43, "least_unscreened_plasma_energy_over_polarisations_eV": 1.94, "polarisation_of_plasmon_and_onset": "across c", "lowest_plasmon_eV": 8.87, "interband_onset_eV": null, "reflectance_percent": {"450 nm": 48, "550 nm": 51, "633 nm": 54, "650 nm": 55}, "permittivity_at_633_nm": {"ε1": -1.3, "ε2": 19}, "interband_ε2": {"0.5 eV": 58, "0.75 eV": 39, "1 eV": 30, "1.25 eV": 22, "1.5 eV": 25, "2 eV": 19, "3 eV": 13, "5 eV": 6.0}, "plasmonic_quality_−ε1/ε2_at_633_nm": 0.07, "colour_CIELAB": {"L*": 77, "a*": 1, "b*": 3, "C*": 3}, "sunlight_absorbed_by_an_opaque_piece_percent": 45, "daylight_through_a_10_nm_film_percent": 27, "width_of_hyperbolic_range_eV": 0.0, "absorption_of_a_small_sphere_in_water_um2_per_um3": {"400 to 700 nm": 17, "700 to 1350 nm": 5.6}, "mean_interband_ε2_from_800_to_2500_nm": 32}, "ground_state": {"method": "r²SCAN", "program": "dft", "energy_above_hull_meV_per_atom": 55, "magnetic_order": "none"}, "notes_on_the_results": {"notes": ["The free electrons' plasma energy is 2.43 eV (2.6 across c and 1.9 along c). The plasmon is given for light polarised across c, where the crystal conducts best. That polarisation's ε₁ first rises through zero at 0.93 eV, but with an ε₂ of 29 that is too damped to count as a plasmon. The lowest zero that is sharp, or has little loss, is the plasmon at 8.87 eV.", "For light polarised across c, the ε₂ of the transitions between bands is already over 1 at 0.3 eV, the lowest energy that is looked at, so no onset is given. A clear window, in which it stays under 1 just above the plasmon, is looked for only where the plasmon lies under 5 eV.", "At 633 nm, depending on the polarisation, it reflects 54% across c and 56% along c, a contrast of 2 points.", "The absorption of a small sphere of it in water has no strong, clear peak between 0.5 and 5 eV, but rises to 84 μm² per μm³ by 5 eV. The sphere's plasmon needs ε₁ near −3.5 and a small ε₂.", "From 0.93 eV to 1.28 eV, ε₁ is negative for one polarisation and positive for another, and that is the widest of several such stretches. But to count as hyperbolic it has to be larger in size than ε₂ in both, and no such range is 0.05 eV wide. Within that stretch it comes nearest at 1.25 eV, where ε is 1.6 + 23i across c and −1.6 + 22i along c."]}, "run_times": {"this_property": ["r²SCAN single point with independent-particle optics (12 atoms, 256 k-points, 221 bands, k·p interpolation between the k-points): 2.7 min on 4 vCPUs (Intel Xeon)."]}}